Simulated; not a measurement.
{"formula": "LuVO4", "space_group": "I4_1/amd", "property": "the optical frequencies, with the atoms that move in each", "method": {"name": "lattice dynamics at Γ, starting from the crystal as relaxed in B3LYP", "program": "our DFT code", "run_in": "B3LYP", "as_run": ["Our DFT code calculated the vibrations at Γ by perturbation theory in B3LYP, for the relaxed crystal. The force constants come from a coarser k-mesh than usual, and are corrected by the change that r²SCAN shows between the two."], "in_general": "The harmonic frequencies at the zone centre of the primitive cell are calculated in the ground state's own method and magnetic order, for a metal or an insulator. They leave out the longitudinal shift, anharmonicity and the rest of the zone, so they can't show that a crystal is stable. Against 15 or more crystals' measurements, r²SCAN's and HSE06's highest frequency was typically 2 or 3% off, more if soft. Our DFT code gives the force constants, or VASP the forces on displaced atoms, from which our own scripts take them. The scripts impose the crystal's symmetry and the acoustic sum rule, and find the modes."}, "notes": ["Our DFT code calculated the vibrations at Γ by perturbation theory in B3LYP, for the relaxed crystal. The force constants come from a coarser k-mesh than usual, and are corrected by the change that r²SCAN shows between the two."], "structure": {"origin_choice": 2, "cell": {"a": 7.085, "c": 6.268}, "sites": [["Lu", "4a", 0, 0.75, 0.125], ["V", "4b", 0, 0.25, 0.375], ["O", "16h", 0, 0.0647, 0.2013]], "relaxed_in": "B3LYP", "starting_structure": "a measured one from the Crystallography Open Database"}, "values": {"lowest_optical_vibration_at_Γ_in_cm⁻¹": 102, "highest_vibration_at_Γ_without_the_longitudinal_shift_in_cm⁻¹": 922}, "notes_on_the_results": {"notes": ["Optical vibrations at Γ in cm⁻¹, each with the element that has the largest share of its kinetic energy: 102 (×2, 87% Lu), 110 (98% Lu), 116 (100% O), 164 (×2, 83% O), 174 (×2, 36% Lu), 179 (50% O), 196 (100% O), 235 (×2, 55% O), 237 (×2, 96% O), 262 (52% O), 276 (100% O), 323 (×2, 83% O), 368 (100% O), 379 (100% O), 404 (×2, 86% O), 446 (67% O), 456 (100% O), 493 (80% O), 784 (×2, 67% O), 812 (61% O), 824 (68% O), 843 (×2, 70% O), 902 (100% O), 922 (100% O). In a polar crystal these are the transverse frequencies.", "Each element's frequency in cm⁻¹, if one of its atoms moved in every primitive cell, all in step, with the other atoms held, as a root mean square over sites and directions: Lu 125, V 515 and O 501. The root mean square of all the frequencies at Γ, with the three acoustic ones as zero, is 463 cm⁻¹."]}, "run_times": {"this_calculation": ["Our DFT code, B3LYP DFPT Γ-point phonons with their ground state (12 atoms, 32 k-points): 9.6 min on 16 vCPUs (Intel Xeon).", "Our DFT code, r²SCAN DFPT Γ-point phonons with their ground state (12 atoms, 32 k-points): 80 s on 4 vCPUs (Intel Xeon).", "Our DFT code, r²SCAN DFPT Γ-point phonons with their ground state (12 atoms, 4×4×4 k-mesh): 18 s on 16 vCPUs (Intel Xeon).", "Together these used 2.7 vCPU-hours."]}}